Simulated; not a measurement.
{"material": "Co(0001) on In₂O₃(11−20) (corundum structure)", "family": "metal films on oxides and halides", "design": {"metal": "Co(0001)", "substrate": "rh-In2O3(11-20)"}, "interface": "Co(0001) on In₂O₃(11−20) (corundum structure)", "metal_structure": "hcp", "model": "A clean film on a clean face, at 0 K. It is strained to a common cell with at least six of its atoms to a layer, and never to a smaller one or a multiple of that, even where the two lattices match, so it usually meets the face at many different sites. The work of adhesion is the work to part them, or twice the metal's surface energy if that is less. The contact angle follows from it by the Young–Dupré equation.", "method": "r²SCAN+rVV10 with PAW at 450 eV, in the DFT code. The learned potential PET-MAD searched for the face's reconstruction and the film's placing, and DFT relaxed the lowest that it found, with the ceramic's lower half held and the film's outer layers rigid. There is no dipole correction. Each material's crystal and surface energy, and an insulator's band edges, were calculated once beforehand, and aren't among this design's timed runs.", "check_against_measurements": {"summary": "The work of adhesion was compared with published wetting, mostly read at second hand (Harding 1970, Ogino 1973, Li 1992, Gladkikh 2015, and others). Nearly all is of liquid drops, whose works were divided by 0.78, the median ratio of the liquids' measured tensions to the calculated surface energies. On 46 pairs, changes were 0.73 J/m² off, against 0.84 for predicting none, but changes of substrate alone were no better than predicting none, and Fe, Co and Ni on silica came out about 1 J/m² too low. So the least change is supported only for a change of metal. A single contact angle, fitted to all pairs, does better, at 0.60. Pairs that reacted in the laboratory were left out, though some are allowed here, such as Ti on MgO. The angle was not scored, and the height and the barrier are unchecked. Three pairs that were found later, on Y₂O₃ and BaTiO₃, were missed by 0.4 to 0.6 J/m², and leave those figures nearly as they are. Only 16 of the listed crystals were compared, so the rest are unchecked, as are films of Sb, Bi and compounds.", "properties": {"work of adhesion": {"bar": "missed, with an error in a change of 0.73 J/m² where at most 0.45 was allowed, and 73% of signs right where 80% were needed", "least_change_taken_as_resolved": "0.8 J/m²"}}, "failed": {"a work of adhesion's change between two substrates": "an error in a change of 0.68 J/m², against a bar of 0.45 and 0.60 for predicting no change"}}, "warnings": ["A barrier below about 1 eV may be no barrier at all, since r²SCAN's Fermi level stops near its own conduction edge, which lies up to 0.8 eV below HSE06's.", "The pair was screened for reactions by a potential with no spin, which can miss this metal's."], "caution": "Some of these results are doubtful; see the notes after them.", "work_of_adhesion_J_per_m2": 2.06, "work_to_part_J_per_m2": 2.06, "work_to_part_before_sides_relax_J_per_m2": 2.9, "work_to_part_by_PET_MAD_J_per_m2": 2.03, "contact_angle_degrees": 101, "metal_surface_energy_J_per_m2": 2.55, "ceramic_surface_energy_mean_of_both_faces_J_per_m2": 1.7, "first_layer_above_highest_ceramic_atom_angstrom": 1.51, "first_layer_to_nearest_ceramic_atom": {"Co–O": {"least_angstrom": 1.95, "mean_angstrom": 2.32}, "Co–In": {"least_angstrom": 2.69, "mean_angstrom": 2.9}}, "in_the_top_angstrom_of_a_cell_of_the_bare_face": "3 O and 4 In", "area_angstrom2": 137.9, "film_principal_strains": [-0.0101, -0.054], "angle_as_laid_between_film_shortest_in_plane_bond_and_face_shortest_repeat_degrees": 13.8, "k_mesh": [3, 2, 1], "electron_barrier_with_HSE06_edges_eV": -0.54, "ceramic_HSE06_gap_on_its_mesh_eV": 2.8, "barrier_range_over_the_middle_atoms_eV": 0.68, "barrier_definition": "The bulk's HSE06 conduction edge, lined up on the electrostatic potential at the slab's middle atoms, less the slab's r²SCAN+rVV10 Fermi level. The range is the span of those atoms' line-ups. That span is between single sites of a thin, relaxed slab, and isn't the mean's error. In 173 test designs the innermost atoms alone moved the mean by at most about 0.25 eV.", "bulk_HSE06_and_r2SCAN_edges_seconds_on_16_CPUs": 55, "structure_relaxed_by_PET_MAD": {"cell_angstrom": [[-8.373, -5.765, 0.0], [7.181, -11.529, 0.0], [0.0, 0.0, 25.934]], "elements": ["O", "O", "O", "O", "O", "O", "O", "O", "O", "In", "In", "In", "In", "In", "In", "In", "In", "In", "In", "In", "In", "O", "O", "O", "O", "O", "O", "O", "O", "O", "O", "O", "O", "O", "O", "O", "O", "O", "O", "In", "In", "In", "In", "In", "In", "In", "In", "In", "In", "In", "In", "O", "O", "O", "O", "O", "O", "O", "O", "O", "O", "O", "O", "O", "O", "O", "O", "O", "O", "In", "In", "In", "In", "In", "In", "In", "In", "In", "In", "In", "In", "O", "O", "O", "O", "O", "O", "O", "O", "O", "Co", "Co", "Co", "Co", "Co", "Co", "Co", "Co", "Co", "Co", "Co", "Co", "Co", "Co", "Co", "Co", "Co", "Co", "Co", "Co", "Co", "Co", "Co", "Co", "Co", "Co", "Co", "Co", "Co", "Co", "Co", "Co", "Co", "Co", "Co", "Co", "Co", "Co", "Co", "Co", "Co", "Co", "Co", "Co", "Co", "Co", "Co", "Co", "Co", "Co", "Co", "Co", "Co", "Co", "Co", "Co", "Co", "Co", "Co", "Co", "Co", "Co", "Co", "Co", "Co", "Co", "Co", "Co", "Co", "Co", "Co", "Co", "Co", "Co", "Co", "Co", "Co", "Co", "Co", "Co", "Co", "Co", "Co", "Co", "Co", "Co", "Co", "Co", "Co", "Co", "Co", "Co", "Co", "Co", "Co", "Co", "Co", "Co", "Co", "Co", "Co", "Co", "Co", "Co", "Co", "Co", "Co", "Co", "Co", "Co", "Co", "Co"], "positions_angstrom": [[-3.851, -11.587, 5.5], [-3.454, -5.822, 5.5], [4.124, -11.587, 5.5], [-5.483, -8.891, 5.596], [2.095, -14.656, 5.596], [2.492, -8.891, 5.596], [0.247, -1.881, 5.654], [-0.548, -13.41, 5.654], [-0.15, -7.645, 5.654], [-3.757, -9.762, 6.477], [-3.36, -3.998, 6.477], [4.218, -9.762, 6.477], [-1.683, -6.61, 6.415], [5.895, -12.375, 6.415], [-2.081, -12.375, 6.415], [-5.181, -6.949, 6.22], [2.397, -12.713, 6.22], [2.794, -6.949, 6.22], [0.887, -3.662, 6.447], [0.092, -15.191, 6.447], [0.49, -9.426, 6.447], [-3.456, -7.819, 7.247], [4.122, -13.584, 7.247], [4.52, -7.819, 7.247], [-1.571, -10.202, 6.888], [-1.174, -4.437, 6.888], [-1.968, -15.966, 6.888], [1.726, -5.526, 7.271], [-6.25, -5.526, 7.271], [1.329, -11.291, 7.271], [-6.567, -8.587, 8.182], [1.011, -14.352, 8.182], [1.408, -8.587, 8.182], [-1.292, -6.637, 8.562], [-0.895, -0.872, 8.562], [-1.69, -12.401, 8.562], [-3.905, -10.669, 8.458], [-3.508, -4.905, 8.458], [4.07, -10.669, 8.458], [-7.32, -7.002, 9.194], [0.258, -12.767, 9.194], [0.655, -7.002, 9.194], [2.538, -4.527, 9.194], [-5.437, -4.527, 9.194], [2.141, -10.291, 9.194], [-1.847, -10.291, 9.194], [-1.45, -4.527, 9.194], [6.129, -10.291, 9.194], [-3.333, -7.002, 9.194], [4.246, -12.767, 9.194], [-3.73, -12.767, 9.194], [0.482, -4.904, 10.022], [-0.31, -16.439, 10.028], [0.103, -10.699, 10.002], [-5.265, -6.591, 10.046], [2.307, -12.37, 9.992], [2.705, -6.583, 9.98], [-2.599, -8.668, 10.367], [-2.255, -2.904, 10.356], [5.416, -8.69, 10.484], [-2.848, -11.573, 10.851], [-2.406, -5.836, 10.891], [5.119, -11.558, 10.903], [-5.476, -9.497, 11.177], [-5.048, -3.712, 11.15], [2.514, -9.392, 11.085], [0.706, -1.958, 11.161], [-0.14, -13.615, 11.18], [0.318, -7.745, 11.179], [-3.554, -10.004, 12.031], [-3.116, -4.224, 11.962], [4.31, -9.967, 11.996], [-1.584, -7.389, 12.067], [-1.13, -1.459, 12.121], [-1.982, -13.008, 12.111], [-5.651, -7.432, 11.975], [1.875, -13.229, 11.867], [2.301, -7.366, 11.891], [0.842, -4.038, 11.932], [-7.07, -4.172, 11.973], [0.54, -9.863, 11.925], [-3.718, -7.978, 12.894], [-3.624, -2.269, 13.176], [4.148, -7.703, 12.846], [-1.406, -9.614, 12.572], [-1.119, -3.615, 12.607], [-2.143, -15.48, 13.193], [1.801, -5.654, 13.148], [-5.266, -5.531, 13.197], [1.672, -11.416, 12.887], [-1.492, -18.341, 14.541], [-2.198, -20.627, 14.474], [-0.664, -22.464, 14.518], [0.862, -24.28, 14.566], [2.474, -26.064, 14.428], [4.074, -27.991, 14.448], [-4.54, -20.956, 14.527], [-2.959, -22.855, 14.53], [-1.428, -24.705, 14.551], [0.168, -26.51, 14.546], [1.734, -28.332, 14.338], [-3.793, -18.676, 14.461], [-5.251, -23.202, 14.547], [-3.745, -25.074, 14.501], [-2.168, -26.948, 14.407], [-0.525, -28.817, 14.493], [1.068, -30.697, 14.576], [-7.594, -23.69, 14.402], [-5.984, -25.538, 14.496], [-4.428, -27.433, 14.643], [-2.812, -29.256, 14.521], [-1.215, -31.077, 14.513], [-6.854, -21.43, 14.462], [0.083, -20.164, 14.495], [-6.693, -27.79, 14.417], [-5.095, -29.657, 14.406], [-3.497, -31.509, 14.561], [-1.971, -33.367, 14.311], [-2.794, -17.791, 16.421], [-3.507, -20.048, 16.468], [-1.933, -21.922, 16.443], [-0.367, -23.776, 16.509], [1.233, -25.623, 16.45], [2.788, -27.475, 16.345], [-5.838, -20.482, 16.492], [-4.238, -22.312, 16.443], [-2.679, -24.186, 16.432], [-1.089, -26.052, 16.447], [0.499, -27.888, 16.463], [2.084, -29.716, 16.466], [-6.557, -22.741, 16.514], [-4.978, -24.582, 16.49], [-3.383, -26.445, 16.468], [-1.81, -28.29, 16.422], [-0.233, -30.152, 16.442], [-8.848, -23.148, 16.426], [-7.28, -24.998, 16.424], [-5.716, -26.854, 16.448], [-4.114, -28.739, 16.462], [-2.527, -30.563, 16.46], [-0.959, -32.427, 16.412], [-1.208, -19.662, 16.451], [0.366, -21.5, 16.449], [1.967, -23.353, 16.453], [-4.835, -30.986, 16.462], [-3.257, -32.848, 16.504], [-1.51, -18.3, 18.431], [-2.236, -20.565, 18.431], [-0.654, -22.418, 18.431], [0.927, -24.271, 18.431], [2.508, -26.124, 18.431], [4.09, -27.976, 18.431], [-4.543, -20.977, 18.431], [-2.961, -22.83, 18.431], [-1.38, -24.682, 18.431], [0.202, -26.535, 18.431], [1.783, -28.388, 18.431], [-3.817, -18.712, 18.431], [-5.268, -23.241, 18.431], [-3.687, -25.094, 18.431], [-2.106, -26.947, 18.431], [-0.524, -28.8, 18.431], [1.057, -30.653, 18.431], [-7.575, -23.653, 18.431], [-5.994, -25.506, 18.431], [-4.413, -27.359, 18.431], [-2.831, -29.212, 18.431], [-1.25, -31.065, 18.431], [-6.85, -21.388, 18.431], [0.072, -20.153, 18.431], [-6.72, -27.771, 18.431], [-5.138, -29.624, 18.431], [-3.557, -31.476, 18.431], [-1.976, -33.329, 18.431], [-2.806, -17.82, 20.434], [-3.532, -20.084, 20.434], [-1.95, -21.937, 20.434], [-0.369, -23.79, 20.434], [1.212, -25.643, 20.434], [2.794, -27.496, 20.434], [-5.839, -20.496, 20.434], [-4.257, -22.349, 20.434], [-2.676, -24.202, 20.434], [-1.095, -26.055, 20.434], [0.487, -27.908, 20.434], [2.068, -29.761, 20.434], [-6.564, -22.761, 20.434], [-4.983, -24.614, 20.434], [-3.402, -26.467, 20.434], [-1.82, -28.32, 20.434], [-0.239, -30.172, 20.434], [-8.872, -23.173, 20.434], [-7.29, -25.026, 20.434], [-5.709, -26.878, 20.434], [-4.128, -28.731, 20.434], [-2.546, -30.584, 20.434], [-0.965, -32.437, 20.434], [-1.225, -19.673, 20.434], [0.357, -21.526, 20.434], [1.938, -23.378, 20.434], [-4.853, -30.996, 20.434], [-3.272, -32.849, 20.434]]}, "structure_relaxed_by_DFT": {"cell_angstrom": [[-8.373, -5.765, 0.0], [7.181, -11.529, 0.0], [0.0, 0.0, 25.934]], "elements": ["O", "O", "O", "O", "O", "O", "O", "O", "O", "In", "In", "In", "In", "In", "In", "In", "In", "In", "In", "In", "In", "O", "O", "O", "O", "O", "O", "O", "O", "O", "O", "O", "O", "O", "O", "O", "O", "O", "O", "In", "In", "In", "In", "In", "In", "In", "In", "In", "In", "In", "In", "O", "O", "O", "O", "O", "O", "O", "O", "O", "O", "O", "O", "O", "O", "O", "O", "O", "O", "In", "In", "In", "In", "In", "In", "In", "In", "In", "In", "In", "In", "O", "O", "O", "O", "O", "O", "O", "O", "O", "Co", "Co", "Co", "Co", "Co", "Co", "Co", "Co", "Co", "Co", "Co", "Co", "Co", "Co", "Co", "Co", "Co", "Co", "Co", "Co", "Co", "Co", "Co", "Co", "Co", "Co", "Co", "Co", "Co", "Co", "Co", "Co", "Co", "Co", "Co", "Co", "Co", "Co", "Co", "Co", "Co", "Co", "Co", "Co", "Co", "Co", "Co", "Co", "Co", "Co", "Co", "Co", "Co", "Co", "Co", "Co", "Co", "Co", "Co", "Co", "Co", "Co", "Co", "Co", "Co", "Co", "Co", "Co", "Co", "Co", "Co", "Co", "Co", "Co", "Co", "Co", "Co", "Co", "Co", "Co", "Co", "Co", "Co", "Co", "Co", "Co", "Co", "Co", "Co", "Co", "Co", "Co", "Co", "Co", "Co", "Co", "Co", "Co", "Co", "Co", "Co", "Co", "Co", "Co", "Co", "Co", "Co", "Co", "Co", "Co", "Co", "Co"], "positions_angstrom": [[-3.851, -11.587, 5.5], [-3.454, -5.822, 5.5], [4.124, -11.587, 5.5], [-5.483, -8.891, 5.596], [2.095, -14.656, 5.596], [2.492, -8.891, 5.596], [0.247, -1.881, 5.654], [-0.548, -13.41, 5.654], [-0.15, -7.645, 5.654], [-3.757, -9.762, 6.477], [-3.36, -3.998, 6.477], [4.218, -9.762, 6.477], [-1.683, -6.61, 6.415], [5.895, -12.375, 6.415], [-2.081, -12.375, 6.415], [-5.181, -6.949, 6.22], [2.397, -12.713, 6.22], [2.794, -6.949, 6.22], [0.887, -3.662, 6.447], [0.092, -15.191, 6.447], [0.49, -9.426, 6.447], [-3.456, -7.819, 7.247], [4.122, -13.584, 7.247], [4.52, -7.819, 7.247], [-1.571, -10.202, 6.888], [-1.174, -4.437, 6.888], [-1.968, -15.966, 6.888], [1.726, -5.526, 7.271], [-6.25, -5.526, 7.271], [1.329, -11.291, 7.271], [-6.567, -8.587, 8.182], [1.011, -14.352, 8.182], [1.408, -8.587, 8.182], [-1.292, -6.637, 8.562], [-0.895, -0.872, 8.562], [-1.69, -12.401, 8.562], [-3.905, -10.669, 8.458], [-3.508, -4.905, 8.458], [4.07, -10.669, 8.458], [-7.32, -7.002, 9.194], [0.258, -12.767, 9.194], [0.655, -7.002, 9.194], [2.538, -4.527, 9.194], [-5.437, -4.527, 9.194], [2.141, -10.291, 9.194], [-1.847, -10.291, 9.194], [-1.45, -4.527, 9.194], [6.129, -10.291, 9.194], [-3.333, -7.002, 9.194], [4.246, -12.767, 9.194], [-3.73, -12.767, 9.194], [0.489, -4.912, 9.972], [-0.317, -16.45, 10.046], [0.093, -10.692, 9.971], [-5.284, -6.605, 9.967], [2.3, -12.366, 9.944], [2.705, -6.591, 9.944], [-2.644, -8.675, 10.364], [-2.238, -2.905, 10.374], [5.415, -8.693, 10.422], [-2.846, -11.57, 10.851], [-2.412, -5.842, 10.841], [5.113, -11.601, 10.895], [-5.476, -9.492, 11.16], [-5.066, -3.688, 11.109], [2.522, -9.432, 11.091], [0.672, -2.003, 11.187], [-0.13, -13.591, 11.188], [0.314, -7.774, 11.178], [-3.575, -10.007, 12.068], [-3.197, -4.289, 11.966], [4.359, -9.992, 12.0], [-1.607, -7.384, 12.045], [-1.25, -1.635, 12.084], [-2.016, -13.062, 12.072], [-5.67, -7.449, 11.881], [1.904, -13.192, 11.838], [2.354, -7.416, 11.842], [0.835, -4.117, 11.91], [-7.095, -4.143, 11.986], [0.484, -9.879, 11.895], [-3.781, -7.647, 12.929], [-3.587, -2.294, 13.026], [4.222, -7.796, 12.778], [-1.474, -9.568, 12.583], [-1.135, -3.87, 12.627], [-1.967, -15.566, 13.001], [1.736, -5.757, 13.015], [-5.67, -5.594, 12.968], [1.645, -11.383, 12.859], [-1.532, -18.404, 14.627], [-2.2, -20.671, 14.555], [-0.622, -22.512, 14.632], [0.874, -24.323, 14.613], [2.45, -26.146, 14.503], [4.059, -28.071, 14.472], [-4.571, -21.028, 14.61], [-2.953, -22.895, 14.484], [-1.437, -24.763, 14.641], [0.148, -26.546, 14.636], [1.76, -28.402, 14.4], [-3.803, -18.759, 14.504], [-5.273, -23.271, 14.225], [-3.73, -25.159, 14.587], [-2.139, -27.033, 14.487], [-0.521, -28.9, 14.566], [1.088, -30.763, 14.626], [-7.636, -23.745, 14.574], [-6.022, -25.626, 14.541], [-4.439, -27.496, 14.726], [-2.813, -29.31, 14.597], [-1.212, -31.13, 14.554], [-6.899, -21.466, 14.506], [0.068, -20.2, 14.554], [-6.695, -27.835, 14.346], [-5.108, -29.691, 14.424], [-3.516, -31.55, 14.542], [-2.01, -33.422, 14.58], [-2.786, -17.832, 16.574], [-3.505, -20.094, 16.537], [-1.935, -21.96, 16.553], [-0.341, -23.824, 16.586], [1.255, -25.66, 16.588], [2.816, -27.51, 16.499], [-5.823, -20.529, 16.578], [-4.237, -22.39, 16.501], [-2.666, -24.217, 16.572], [-1.077, -26.092, 16.582], [0.523, -27.945, 16.532], [2.096, -29.759, 16.519], [-6.526, -22.793, 16.493], [-4.979, -24.615, 16.504], [-3.367, -26.48, 16.567], [-1.789, -28.332, 16.556], [-0.219, -30.199, 16.571], [-8.845, -23.196, 16.579], [-7.273, -25.043, 16.56], [-5.702, -26.887, 16.591], [-4.085, -28.777, 16.618], [-2.52, -30.623, 16.557], [-0.942, -32.475, 16.537], [-1.207, -19.71, 16.592], [0.387, -21.547, 16.535], [1.986, -23.379, 16.476], [-4.831, -31.009, 16.502], [-3.259, -32.875, 16.542], [-1.529, -18.389, 18.639], [-2.254, -20.654, 18.639], [-0.673, -22.507, 18.639], [0.908, -24.36, 18.639], [2.49, -26.213, 18.639], [4.071, -28.066, 18.639], [-4.562, -21.066, 18.639], [-2.98, -22.919, 18.639], [-1.399, -24.772, 18.639], [0.183, -26.624, 18.639], [1.764, -28.477, 18.639], [-3.836, -18.801, 18.639], [-5.287, -23.33, 18.639], [-3.706, -25.183, 18.639], [-2.124, -27.036, 18.639], [-0.543, -28.889, 18.639], [1.038, -30.742, 18.639], [-7.594, -23.742, 18.639], [-6.013, -25.595, 18.639], [-4.432, -27.448, 18.639], [-2.85, -29.301, 18.639], [-1.269, -31.154, 18.639], [-6.869, -21.478, 18.639], [0.053, -20.242, 18.639], [-6.739, -27.86, 18.639], [-5.157, -29.713, 18.639], [-3.576, -31.566, 18.639], [-1.995, -33.418, 18.639], [-2.825, -17.909, 20.643], [-3.551, -20.174, 20.643], [-1.969, -22.026, 20.643], [-0.388, -23.879, 20.643], [1.194, -25.732, 20.643], [2.775, -27.585, 20.643], [-5.858, -20.585, 20.643], [-4.276, -22.438, 20.643], [-2.695, -24.291, 20.643], [-1.114, -26.144, 20.643], [0.468, -27.997, 20.643], [2.049, -29.85, 20.643], [-6.583, -22.85, 20.643], [-5.002, -24.703, 20.643], [-3.421, -26.556, 20.643], [-1.839, -28.409, 20.643], [-0.258, -30.262, 20.643], [-8.89, -23.262, 20.643], [-7.309, -25.115, 20.643], [-5.728, -26.968, 20.643], [-4.146, -28.82, 20.643], [-2.565, -30.673, 20.643], [-0.984, -32.526, 20.643], [-1.244, -19.762, 20.643], [0.338, -21.615, 20.643], [1.919, -23.468, 20.643], [-4.872, -31.085, 20.643], [-3.291, -32.938, 20.643]]}, "notes_on_the_results": {"known_limit": "The work to part is the strained film's, while the metal's surface energy is the unstrained one. The contact angle, the cap on the work of adhesion and any interface energy therefore mix the two, and may be biased where the strain changes the film's area by over 5%, as it does in this cell. The size of that bias wasn't calculated. The size of a negative barrier is unsure. Such a value says only that this method finds no barrier, with r²SCAN+rVV10's Fermi level above even HSE06's bulk conduction edge. Electrons can then enter the ceramic and bend its bands over 1 to 3 nm, so the value depends on the depth at which it's read, which here is the middle of a thin slab. On TiO₂ and titanates, and less so on NaTaO₃ and WO₃, a negative value may come more from the line-up than from bending, as it depends on which atoms place the edge. Which atoms place the edge correctly wasn't established."}, "run_times": ["search of a film's placings with PET-MAD (202 atoms): 559 s on 16 vCPUs (AMD EPYC).", "r²SCAN+rVV10 relaxation of a slab, 3 runs (112 to 202 atoms): 125 to 1,951 s each on 60 vCPUs (AMD EPYC, Intel Xeon).", "r²SCAN+rVV10 relaxation of a slab, 2 runs (90 atoms): 77 to 1,755 s each on 16 vCPUs (Intel Xeon).", "r²SCAN+rVV10 levels of a slab (202 atoms): 201 s on 60 vCPUs (AMD EPYC)."]}